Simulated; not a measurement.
{"formula": "Cs2KRhF6", "space_group": "Fm-3m", "property": "phonon spectrum", "method": {"name": "harmonic phonons by finite displacements in r²SCAN", "program": "The DFT code for the forces and phonopy 4.13 for the interpolation, with our own scripts for the force constants and sums", "known_error": "In our tests of r²SCAN on insulators without moments, the highest optical frequency at Γ, without any longitudinal shift, was typically 1.3% from the measured one (91 crystals) and the entropy at 298 K 1.2% (62), with nine in ten within about 6 and 4%, but one soft polar mode was 30% too low."}, "notes": ["The force constants are from frozen waves at 6 distinct wavevectors, on a superlattice that is at least 18 Å across.", "The LO–TO splitting is from Born charges and ε∞ found by perturbation theory with r²SCAN.", "The optical frequencies at Γ are without the shift of the longitudinal modes.", "The sums over the modes are given whether or not the crystal survives to each temperature, and leave out anharmonicity and thermal expansion.", "An instability between the calculated wavevectors could be missed, as could a weak one to a uniform strain.", "The Debye temperature is that of a Debye spectrum with the same mean frequency, and can lie far from the usual one, which rests on the sound waves.", "The dispersion's lines are in the reciprocal axes of the conventional cell, and run from Γ up to the wave that doubles the primitive cell. A point with * is interpolated, which is least sure for the lowest branches, and can make a real mode imaginary. At ζ = 0 the longitudinal modes have their shift for that direction.", "The remaining notes are on the crystal's structure and ground state.", "In our tests on compounds of Rh, Ir, Pd, Pt or Au with oxygen or a halogen, the gap in r²SCAN was typically 30 to 50% narrower than HSE06's, which may itself be too wide."], "structure": {"cell": {"a": 9.062}, "sites": [["Cs", "8c", 0.25, 0.25, 0.25], ["K", "4a", 0, 0, 0], ["Rh", "4b", 0.5, 0.5, 0.5], ["F", "24e", 0.2804, 0, 0]], "relaxed_in": "r²SCAN", "starting_structure": "a calculated one from the Materials Project"}, "values": {"has_imaginary_modes": false, "highest_frequency_cm-1": 549, "optical_frequencies_at_gamma_cm-1": [64, 64, 64, 73, 73, 73, 77, 77, 77, 169, 169, 169, 191, 191, 191, 211, 211, 211, 260, 260, 260, 491, 491, 502, 502, 502, 536], "highest_longitudinal_frequency_at_gamma_cm-1": 549, "frequencies_at_zone_boundary_cm-1": {"X": [50, 50, 52, 62, 62, 63, 63, 78, 81, 92, 92, 94, 166, 169, 169, 184, 184, 214, 214, 216, 216, 261, 261, 275, 491, 502, 502, 508, 514, 533], "L": [52, 52, 55, 55, 63, 65, 78, 86, 86, 90, 90, 111, 161, 161, 164, 187, 187, 209, 216, 216, 219, 255, 255, 270, 493, 493, 500, 500, 535, 547]}, "dispersion_cm-1": {"(ζ, 0, 0)": {"ζ = 0": [0, 0, 0, 64, 64, 64, 73, 73, 73, 77, 77, 98, 169, 169, 191, 191, 191, 194, 211, 211, 211, 260, 260, 262, 491, 491, 502, 502, 536, 549], "ζ = 1/2": [30, 30, 58, 60, 63, 63, 72, 72, 76, 83, 83, 118, 169, 169, 170, 187, 187, 203, 213, 213, 213, 261, 261, 267, 491, 494, 502, 502, 535, 540], "ζ = 1": [50, 50, 52, 62, 62, 63, 63, 78, 81, 92, 92, 94, 166, 169, 169, 184, 184, 214, 214, 216, 216, 261, 261, 275, 491, 502, 502, 508, 514, 533]}, "(ζ, ζ, 0)": {"ζ = 0": [0, 0, 0, 64, 64, 64, 73, 73, 73, 77, 77, 98, 169, 169, 191, 191, 191, 194, 211, 211, 211, 260, 260, 262, 491, 491, 502, 502, 536, 549], "ζ = 1/2": [42, 49, 57, 58, 65, 66, 74, 81, 83, 86, 91, 107, 161, 165, 168, 187, 200, 200, 212, 214, 216, 255, 264, 267, 493, 493, 500, 505, 534, 540], "ζ = 1": [50, 50, 52, 62, 62, 63, 63, 78, 81, 92, 92, 94, 166, 169, 169, 184, 184, 214, 214, 216, 216, 261, 261, 275, 491, 502, 502, 508, 514, 533]}, "(ζ, ζ, ζ)": {"ζ = 0": [0, 0, 0, 64, 64, 64, 73, 73, 73, 77, 77, 98, 169, 169, 191, 191, 191, 194, 211, 211, 211, 260, 260, 262, 491, 491, 502, 502, 536, 549], "ζ = 1/4*": [34, 34, 50, 62, 62, 63, 76, 79, 79, 84, 84, 99, 165, 165, 180, 189, 189, 206, 210, 214, 214, 258, 258, 266, 490, 490, 503, 503, 535, 547], "ζ = 1/2": [52, 52, 55, 55, 63, 65, 78, 86, 86, 90, 90, 111, 161, 161, 164, 187, 187, 209, 216, 216, 219, 255, 255, 270, 493, 493, 500, 500, 535, 547]}}, "density_of_states": {"bin_width_cm-1": 40, "percent_of_modes": [2, 24, 14, 0, 17, 13, 10, 0, 0, 0, 0, 0, 14, 6]}, "mean_frequency_cm-1": 214, "mean_frequency_by_element_cm-1": {"Cs": 61, "K": 163, "Rh": 252, "F": 267}, "debye_temperature_of_the_mean_frequency_K": 411, "widest_gap_cm-1": 215, "branch_groups": [{"branches": 12, "range_cm-1": [0, 118], "kinetic_energy_percent": {"Cs": 49, "F": 36, "Rh": 12}}, {"branches": 9, "range_cm-1": [161, 219], "kinetic_energy_percent": {"F": 70, "K": 29}}, {"branches": 3, "range_cm-1": [255, 275], "kinetic_energy_percent": {"F": 77, "Rh": 20}}, {"branches": 6, "range_cm-1": [490, 549], "kinetic_energy_percent": {"F": 84, "Rh": 15}}], "zero_point_energy_meV_per_atom": 39.8, "vibrational_free_energy_meV_per_atom": {"50 K": 39, "100 K": 34, "200 K": 14, "298 K": -15, "600 K": -147, "1000 K": -380}, "vibrational_entropy_J_per_K_mol_atoms": {"50 K": 5.1, "100 K": 12.9, "200 K": 24.8, "298 K": 33.2, "600 K": 49.5, "1000 K": 61.9}, "isochoric_heat_capacity_J_per_K_mol_atoms": {"50 K": 8.2, "100 K": 14.3, "200 K": 19.8, "298 K": 22.1, "600 K": 24.1, "1000 K": 24.6}, "isochoric_specific_heat_at_298_K_J_per_g_K": 0.424, "mean_on_site_force_constant_N_per_m": {"Cs": 32, "K": 66, "Rh": 596, "F": 110}, "rms_displacement_along_one_axis_at_298_K_Å": {"Cs": 0.136, "K": 0.108, "Rh": 0.09, "F": 0.147}, "rms_displacement_along_one_axis_at_0_K_Å": {"Cs": 0.047, "K": 0.054, "Rh": 0.036, "F": 0.072}}, "ground_state": {"method": "r²SCAN", "program": "dft", "energy_above_hull_meV_per_atom": 0, "magnetic_order": "none"}, "notes_on_the_results": {"notes": ["The zone's boundary is listed only where a wave doubles the cell. The softest mode there has 96% of its kinetic energy on Cs, and moves the atoms mostly across the wavevector. Cs moves furthest."]}, "run_times": {"this_property": ["r²SCAN single point, 5 runs (10 atoms, 128 k-points): 8 to 27 s each on 4 vCPUs (AMD EPYC), summing to 1.9 min.", "r²SCAN single point, 20 runs: from 13 s (20 atoms, 64 k-points) to 37 s (40 atoms, 32 k-points) on 16 vCPUs, summing to 8.8 min.", "r²SCAN DFPT permittivity and Born charges with their ground state (10 atoms, 5×5×5 k-mesh, further k-points of its own for the field's response): 8 s on 16 vCPUs (AMD EPYC).", "phonopy, phonon spectrum and thermal properties from given force constants (10 atoms): 2 s on 4 vCPUs (AMD EPYC).", "phonopy, phonon density of states from given force constants (10 atoms): 2 s on 4 vCPUs (AMD EPYC).", "phonopy, phonon dispersion from given force constants (10 atoms): 1 s on 4 vCPUs (AMD EPYC).", "Together these used 2.5 vCPU-hours."]}}